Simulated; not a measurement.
{"formula": "IrAgZn2", "space_group": "Fm-3m", "property": "Mössbauer parameters", "of": {"nucleus": "193Ir"}, "method": {"name": "r²SCAN", "program": "dft", "known_error": "In our tests its isomer shifts missed 7 measured ones by 0.12 mm/s on average, of a range of 2.5, but none was in an alloy."}, "notes": ["The parameters are for atoms at rest. They are calculated with harder PAW data than usual. Velocities are for the γ ray of 73 keV.", "The isomer shift is against Ir metal, from the density at the nucleus by a straight line that is fitted to the measured shifts of 7 sites. So few sites make the known error itself unsure, and five of them are complex ions, which we calculated in salts of our own choice.", "The values leave out spin–orbit coupling."], "values": {"sites": {"Ir": {"isomer_shift_mm_per_s": -0.55, "quadrupole_splitting_mm_per_s": 0}}}, "structure": {"cell": {"a": 6.122}, "sites": [["Ir", "4a", 0, 0, 0], ["Ag", "4b", 0.5, 0.5, 0.5], ["Zn", "8c", 0.25, 0.25, 0.25]], "relaxed_in": "r²SCAN", "starting_structure": "a calculated one from the Alexandria database"}, "ground_state": {"method": "r²SCAN", "program": "dft", "energy_above_hull_meV_per_atom": 93, "magnetic_order": "none"}, "notes_on_the_results": {"notes": ["By Löwdin's projections, Ir's d orbitals hold 8.65 electrons. These counts move charge from anions to cations, so they compare only between sites with like neighbours, and to about 0.03 electron."]}, "run_times": {"this_property": ["r²SCAN single point with electric field gradients, 2 runs (4 atoms, 800 eV cutoff): 38 s (19×19×19 k-mesh) and 69 s (26×26×26 k-mesh) on 4 vCPUs (Intel Xeon).", "r²SCAN single point (4 atoms, 15×15×15 k-mesh): 17 s on 4 vCPUs (Intel Xeon).", "Together these used 8.3 vCPU-minutes."]}}